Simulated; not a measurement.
{"formula": "La6RuRh2Pt", "space_group": "R3", "property": "optical response and colour of a metal", "method": {"name": "r²SCAN", "program": "dft", "known_error": "In our tests on 21 metals, its reflectance near 633 nm missed the measured one by 4 percentage points in the median, but by 19 to 28 in copper, TiN and AuAl₂, and in an earlier test by 38 in VN."}, "notes": ["The spectrum is that of independent particles, without local fields or spin–orbit coupling. The free electrons' damping isn't calculated, but taken as 0.1 eV. The transitions between bands are smeared by 0.1 eV, and their lifetimes, which would smooth peaks and dips, are left out.", "A reflectance is a flat surface's at normal incidence, and the colour is that of its mirror reflection in daylight. They and ε are means over polarisations. The film is free-standing and has that mean ε, and the sunlight is AM1.5G. The sphere is far smaller than the wavelength, and a value for a range is a mean over photon energy.", "r²SCAN misplaces the f levels of La, so the transitions from or to them are unreliable.", "The lowest plasmon is taken as the first energy at which ε₁ rises through zero with an ε₂ under 2, or under 5 if that zero is sharp. The strongest peak of energy loss can lie far higher. Over 8 eV ε₁ often grazes zero, so the plasmon can be many eV wide, and another zero could have counted. Its energy hasn't been tested against measurement."], "values": {"unscreened_plasma_energy_of_free_electrons_eV": 2.38, "least_unscreened_plasma_energy_over_polarisations_eV": 2.26, "polarisation_of_plasmon_and_onset": "along c", "lowest_plasmon_eV": 10.17, "interband_onset_eV": null, "reflectance_percent": {"450 nm": 50, "550 nm": 50, "633 nm": 50, "650 nm": 51}, "permittivity_at_633_nm": {"ε1": 2.5, "ε2": 19}, "interband_ε2": {"0.5 eV": 47, "0.75 eV": 32, "1 eV": 31, "1.25 eV": 28, "1.5 eV": 24, "2 eV": 18, "3 eV": 16, "5 eV": 7.3}, "colour_CIELAB": {"L*": 76, "a*": 0, "b*": 0, "C*": 0}, "sunlight_absorbed_by_an_opaque_piece_percent": 46, "daylight_through_a_10_nm_film_percent": 25, "width_of_hyperbolic_range_eV": 0.0, "absorption_of_a_small_sphere_in_water_um2_per_um3": {"400 to 700 nm": 14, "700 to 1350 nm": 5.4}, "mean_interband_ε2_from_800_to_2500_nm": 31}, "structure": {"cell": {"a": 7.202, "c": 19.869}, "sites": [["La", "9b", 0.002, 0.6614, 0], ["La", "9b", 0.0094, 0.3364, 0.1629], ["Ru", "3a", 0, 0, 0.4111], ["Rh", "3a", 0, 0, 0.2501], ["Rh", "3a", 0, 0, 0.7526], ["Pt", "3a", 0, 0, 0.9129]], "relaxed_in": "r²SCAN", "starting_structure": "a calculated one from the Alexandria database"}, "ground_state": {"method": "r²SCAN", "program": "dft", "energy_above_hull_meV_per_atom": 44, "magnetic_order": "none"}, "notes_on_the_results": {"notes": ["The free electrons' plasma energy is 2.38 eV (2.3 across c and 2.6 along c). The plasmon is given for light polarised along c, where the crystal conducts best. That polarisation's ε₁ first rises through zero at 0.64 eV, but with an ε₂ of 29 that is too damped to count as a plasmon. The lowest zero that is sharp, or has little loss, is the plasmon at 10.17 eV.", "For light polarised along c, the ε₂ of the transitions between bands is already over 1 at 0.3 eV, the lowest energy that is looked at, so no onset is given. A clear window, in which it stays under 1 just above the plasmon, is looked for only where the plasmon lies under 5 eV.", "At 633 nm, depending on the polarisation, it reflects 48% across c and 55% along c, a contrast of 7 points.", "The absorption of a small sphere of it in water has no strong, clear peak between 0.5 and 5 eV, but rises to 73 μm² per μm³ by 5 eV. The sphere's plasmon needs ε₁ near −3.5 and a small ε₂.", "From 2.16 eV to 3.12 eV, ε₁ is negative for one polarisation and positive for another. But to count as hyperbolic it has to be larger in size than ε₂ in both, and no such range is 0.05 eV wide. Within that stretch it comes nearest at 2.69 eV, where ε is 3.4 + 15i across c and −3.8 + 17i along c."]}, "run_times": {"this_property": ["r²SCAN single point with independent-particle optics (10 atoms, 6×6×6 k-mesh, 241 bands, k·p interpolation between the k-points): 4.9 min on 4 vCPUs (AMD EPYC)."]}}